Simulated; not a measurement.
{"guest": "Zr", "face": "θ-CuAl₂(001)", "about": "Zr in place of Cu, from the face inwards. That bears on whether it gathers at the face of a growing film of CuAl2, or is buried in it. The face was cut from the crystal with a = 6.04, c = 4.87 Å, with Al outermost.", "method": "Plane-wave PAW DFT in VASP 6.6.1, with its usual datasets at 450 eV. rev-vdW-DF2 made the structures, from the proposals of the learned potential PET-MAD. RPBE, BEEF-vdW and r²SCAN+rVV10 are single points on those, with all lengths scaled to each one's own lattice. The face is an ideal one, in a small cell with no other defect, and energies are electronic unless they say otherwise. The slab is Al48Cu20, 11.9 Å thick with its lowest 24 atoms held, in a cell of 0.73 nm² by 25.7 Å. Its k-mesh is 3×3 for structures and 4×4 shifted for energies, which are extrapolated from a Gaussian smearing of 0.2 eV, and have a dipole correction. The slab's runs have no spin, and each state was tested for a magnet from one start in rev-vdW-DF2. Against rev-vdW-DF2's, lengths are +1.1% in RPBE, +0.4% in BEEF-vdW, -1.1% in r²SCAN+rVV10. The guest is counted from solid Zr, and the atom that it replaces from solid Cu, which needn't be in equilibrium with this compound.", "search": "One Cu atom was replaced in each of 2 of its planes. At each site, PET-MAD relaxed 32 starts up to 1.5 Å off the site, and DFT the lowest one or two that stayed within 2.4 Å of it and left the other atoms on theirs. Any structure in which whole planes of the film had slid was set aside, even if lower, since these values are for the unfaulted film. The guest may be lower between the atoms, on top of the face, or where a neighbour has filled the site, none of which is sought here, and nor is any barrier.", "known_errors": ["Our check against measurements, mostly quoted ones, had only lone atoms in pure metals, with no halogen and only two on a lattice site. It added the interstitials' zero-point energies. For the deepest H's energy against the enthalpy of solution in the bulk, in 14 cases (H), rev-vdW-DF2 was off by a mean 0.11 eV (24% of their mean size), and by 21% in the changes between them, which met our mark. The first figure is 42% in RPBE, 52% in BEEF-vdW and 23% in r²SCAN+rVV10. For the face's state against the deepest, beside the enthalpy of segregation, in 15 cases (C, S, Si and H), rev-vdW-DF2 was off by a mean 0.29 eV (23% of their mean size), and by 56% in the changes between them, which missed our mark. The first figure is 25% in RPBE, 25% in BEEF-vdW and 30% in r²SCAN+rVV10. Those on a lattice site were off by 0.70 eV (50%) and 0.75 eV (79%), against measurements that we had marked beforehand as weak.", "In random samples, the differences between a case's states and tops moved by a mean 0.01 eV (1% of their mean size) and at most 0.10 eV, in 174 cases, with two more k-points each way in rev-vdW-DF2. Lone atoms' formation energies then moved by a mean 0.01 eV (1% of their mean size) and at most 0.14 eV, in 171 cases. The Bader charges' grid wasn't tested.", "Our DFT code, a second code with its own datasets, differed on the energies between states and tops by a mean 0.02 eV (1% of their mean size) and at most 0.14 eV, in 122 cases, and in r²SCAN+rVV10 by a mean 0.02 eV (1% of their mean size) and at most 0.15 eV, in 122 cases. It didn't repeat the formation energies.", "On lattice sites, a larger slab moved those differences in rev-vdW-DF2 by a mean 0.11 eV (13% of their mean size) and at most 0.53 eV, in 18 cases, and the formation energies by a mean 0.09 eV (5% of their mean size) and at most 0.59 eV, in 20 cases.", "Between the atoms, a larger slab moved those differences in rev-vdW-DF2 by a mean 0.08 eV (4% of their mean size) and at most 0.37 eV, in 9 cases, and the formation energies by a mean 0.05 eV (4% of their mean size) and at most 0.20 eV, in 9 cases.", "With three times the starts, on the same potential, 1 of 119 states and 1 of 15 tops were new or over 0.05 eV lower."], "sites": [{"site_under_the_outermost_atoms_Å": 1.0, "the_guest_lies": "beside or over the vacancy, rather than in it", "formation_energy_eV": {"rev-vdW-DF2": 0.45, "RPBE": 0.41, "BEEF-vdW": 0.33, "r²SCAN+rVV10": 0.46, "range": "0.13 eV, 32% of their mean size", "signs": "agree"}, "in_rev-vdW-DF2": {"move_off_the_site_Å": 0.81, "height_over_the_clean_face's_outermost_atoms_Å": -0.53, "nearest_neighbours_Å": {"Al": [2.8, 2.82, 2.83, 2.88, 2.89, 2.94, 3.0, 3.09, 3.12, 3.26], "Cu": [2.94]}, "bader_charge_e": 0.82, "largest_move_of_a_film_atom_Å": 1.38, "it_and_its_neighbours_Å": "Zr 0.00 0.00 -0.53; Al 0.99 1.60 -2.61; Al -2.04 -1.86 0.07; Al 2.59 -0.53 0.46; Al -0.63 2.30 1.08; Al -2.12 0.09 -2.50; Al 0.97 -2.72 0.04; Cu 0.08 -0.60 -3.41; Al 2.00 2.20 -0.11; Al 2.18 -1.40 -2.21; Al -2.85 1.18 -0.07; Al -0.66 -2.70 -2.22"}}, {"site_under_the_outermost_atoms_Å": 3.5, "outcome": "No minimum was found with the guest on that site. DFT's starts ended 2 with whole planes of the film slid sideways and 1 with one of the film's atoms moved by over 1.5 Å."}], "doubts": ["Some of these results are doubtful; see the notes after them."], "notes_on_the_results": {"doubts": ["The state at 1.0 Å has a whole plane of the film shifted sideways by 0.3 Å, so its energy may depend on the slab's size."]}, "run_times": ["rev-vdW-DF2 single points on a crystal at several volumes in VASP, 3 runs (1 to 6 atoms): 289 to 532 s each on 16 vCPUs (AMD EPYC, Intel Xeon).", "RPBE single points on a crystal at several volumes in VASP, 3 runs (1 to 6 atoms): 24 to 125 s each on 16 vCPUs (AMD EPYC, Intel Xeon).", "BEEF-vdW single points on a crystal at several volumes in VASP, 3 runs (1 to 6 atoms): 333 to 625 s each on 16 vCPUs (AMD EPYC, Intel Xeon).", "r²SCAN+rVV10 single points on a crystal at several volumes in VASP, 3 runs (1 to 6 atoms): 81 to 693 s each on 16 vCPUs (AMD EPYC).", "a search with the learned potential PET-MAD, 3 runs (68 atoms): 65 to 114 s each on 16 vCPUs (AMD EPYC).", "rev-vdW-DF2 relaxation of a slab in VASP, with the learned potential PET-MAD choosing the steps, 7 runs (68 atoms): 636 to 5,302 s each on 16 vCPUs (AMD EPYC, Intel Xeon).", "rev-vdW-DF2 single point on a slab in VASP, with Bader's charges by critic2, 2 runs (68 atoms): 421 to 535 s each on 16 vCPUs (AMD EPYC).", "RPBE, BEEF-vdW and r²SCAN+rVV10 single points on a slab in VASP, 2 runs (68 atoms): 2,244 to 2,288 s each on 16 vCPUs (AMD EPYC, Intel Xeon).", "rev-vdW-DF2 test for spin in VASP, 2 runs (68 atoms): 2,000 to 4,574 s each on 16 vCPUs (AMD EPYC)."]}